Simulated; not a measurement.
{"formula": "NaCu2ZrCl8", "space_group": "P-1", "property": "orbital make-up of the electronic states", "method": {"name": "r²SCAN+U+rVV10 (U = 3 eV on Cu), with Löwdin's projections of the states", "program": "our DFT code", "known_error": "In our tests on eleven compounds of Cr to Ni, VASP's U, which acts on other orbitals than our DFT code's, gave the d states 1 to 9 points more of the valence edge, in one made the lowest empty state another band's, and moved the d states' centre up by up to 0.4 eV and the anion's p down by up to 0.6 in the five where those were compared, while another choice of orbitals often changes a share by 10 to 60% of itself."}, "notes": ["Our DFT code projects the states on free atoms' orbitals, made orthogonal by Löwdin's method, and our own script averages over energy, so counts and shares are approximate.", "A shell's centre is the mean energy of the middle 80% of its filled states, over all its element's atoms, and its marks are the means around their 10% and 90% points. Its count includes its share of the bonds, so a formally empty shell has one too.", "Energies are from the valence-band top, and states are counted down to −12 eV, or −17 for Zr 4d and Cl 3p. A shell may have gaps between its marks, so its centre is a mean and needn't be a level. Weight in a distant band can pull a mark far out, and the centre too.", "The U lowers the filled states of the shell that it acts on and raises the empty ones, so these figures depend on its size.", "The shares of the highest filled and the lowest empty state are means over any states that are degenerate with them. Those within 0.3 eV can differ, since a flatter band nearby can outweigh that state.", "The rest of the states lies in shells that aren't named, such as most elements' outer s, or in no orbital, as between the atoms. Most metals' empty p shells aren't projected on, so their neighbours' counts and shares take in part of that weight.", "The remaining notes are on the crystal's structure and ground state.", "In our tests on five chlorides and bromides, the gap in r²SCAN with a U was up to 1.5 eV too narrow.", "r²SCAN+U+rVV10 can choose the wrong magnetic order, or give one to a crystal that really has none."], "caution": "The crystal's structure or ground state is in some doubt; see the notes after the results.", "values": {"filled_shells": {"Cu 3d": {"electrons_per_atom": 9.6, "centre_eV": -2.56, "lower_mark_eV": -4.3, "upper_mark_eV": -0.9}, "Zr 4d": {"electrons_per_atom": 2.4, "centre_eV": null, "lower_mark_eV": null, "upper_mark_eV": -1.9}, "Cl 3p": {"electrons_per_atom": 5.5, "centre_eV": -2.7, "lower_mark_eV": -4.4, "upper_mark_eV": -1.1}}, "shares_within_0.3_eV_of_the_valence_band_top_percent": {"Cu 3d": 65, "Cl 3p": 31, "Zr 4d": 1, "the rest": 2}, "shares_within_0.3_eV_of_the_conduction_band_bottom_percent": {"Cu 3d": 61, "Cl 3p": 35, "Zr 4d": 1, "the rest": 3}, "shares_of_the_highest_filled_state_percent": {"Cu 3d": 65, "Cl 3p": 33, "the rest": 2}, "shares_of_the_lowest_empty_state_percent": {"Cu 3d": 64, "Cl 3p": 29, "Zr 4d": 3, "the rest": 4}, "other_spins_edge_below_the_valence_band_top_eV": 0.73, "other_spins_edge_above_the_conduction_band_bottom_eV": 2.24, "top_and_bottom_have_opposite_spins": false}, "structure": {"cell": {"a": 6.152, "b": 6.391, "c": 7.92, "alpha": 108.72, "beta": 89.19, "gamma": 103.68}, "sites": [["Na", "1a", 0, 0, 0], ["Cu", "2i", 0.5377, 0.3486, 0.8229], ["Zr", "1b", 0, 0, 0.5], ["Cl", "2i", 0.0984, 0.741, 0.2109], ["Cl", "2i", 0.1107, 0.7788, 0.6674], ["Cl", "2i", 0.3875, 0.2467, 0.54], ["Cl", "2i", 0.4383, 0.27, 0.0716]], "relaxed_in": "r²SCAN+U+rVV10 (U = 3 eV on Cu)", "starting_structure": "a calculated one from the Alexandria database"}, "ground_state": {"method": "r²SCAN+U+rVV10", "program": "our DFT code", "energy_above_hull_meV_per_atom": 35, "magnetic_order": "ferromagnetic", "kind_of_order_is_decided_in_this_method": false}, "notes_on_the_results": {"notes": ["Part of Zr 4d lies far down, among the s bands, which pull its lower mark down to −12.8 eV, and can pull its centre too, which comes out at −4.21 eV, so neither is given as a value.", "The remaining notes are on the crystal's structure and ground state.", "The crystal's relaxation moved far from the starting structure.", "The crystal's strongest bonds, judged by their lengths, formed layers before its relaxation, and now form a three-dimensional network.", "The magnetic order is undecided, since the lowest states are too close to rank with confidence.", "The gap depends on the order: in r²SCAN+U+rVV10 and on the same k-points, another state, with opposed spins and no net moment, has a gap that is 0.10 eV wider.", "The electrons with a U may settle in several states, and this is the lowest that a search found in this cell."]}, "run_times": {"this_property": ["Our DFT code, r²SCAN+U+rVV10 single point with density of states (12 atoms, 100 k-points, 800-point k-mesh for the density of states, spin-polarised): 2.2 min on 16 vCPUs (Intel Xeon)."]}}